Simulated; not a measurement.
{"formula": "CaSn2O3", "space_group": "Pnma", "property": "band gap under pressure", "method": {"name": "r²SCAN+rVV10, from cells of slightly less and more volume with the shape and atoms relaxed, at 0 K", "program": "dft", "known_error": "In our tests of r²SCAN on nine mostly stiff crystals without moments, the gap's dE/d ln V was on average 1.0 eV from the measured one and its dE/dP 7 meV per GPa, though a soft crystal's error per GPa can be many times that."}, "notes": ["Its molecules, chains or layers are only weakly bound to one another, so the modulus, and any slope per GPa, is rough.", "The slopes leave out spin–orbit coupling, which can change them.", "The remaining notes are on the crystal's structure and ground state.", "The gap in r²SCAN+rVV10 is typically 20 to 30% too narrow, by our tests."], "values": {"gap_slope_with_pressure_meV_per_GPa": -132, "gap_slope_with_log_volume_eV": 3.79, "least_direct_gap_slope_with_log_volume_eV": 3.86, "hydrostatic_bulk_modulus_GPa": 28.8}, "structure": {"cell": {"a": 5.722, "b": 13.943, "c": 5.387}, "sites": [["Ca", "4c", 0.2269, 0.25, 0.0368], ["Sn", "8d", 0.2339, 0.6029, 0.0032], ["O", "4c", 0.3175, 0.25, 0.6193], ["O", "8d", 0.0074, 0.6429, 0.7196]], "relaxed_in": "r²SCAN+rVV10", "starting_structure": "a calculated one from the Open Quantum Materials Database"}, "ground_state": {"method": "r²SCAN+rVV10", "program": "dft", "energy_above_hull_meV_per_atom": 114, "band_gap_eV": 1.68, "band_gap_with_spin_orbit_eV": 1.67, "magnetic_order": "none"}, "notes_on_the_results": {"notes": ["With 2% less and more volume (steps of 0.02 in ln V), and the shape and atoms relaxed, the pressure changes by +0.62 and −0.53 GPa, which is a bulk modulus of 28.8 GPa. Each 1% of volume changes a by 0.11%, b by 0.54% and c by 0.34%.", "The r²SCAN+rVV10 gap changes by −75 meV when squeezed and by +77 meV when stretched, so dE/d ln V is 3.79 eV and dE/dP is −131.6 meV per GPa.", "The least direct gap changes by −77 meV when squeezed and by +78 meV when stretched, so its dE/d ln V is 3.86 eV and its dE/dP is −134.2 meV per GPa."]}, "run_times": {"this_property": ["r²SCAN+rVV10 relaxation in a fixed cell, 8 runs (24 atoms, 100 k-points): from 14 s (1 step) to 33 s (5 steps) on 16 vCPUs (AMD EPYC), summing to 3.2 min.", "r²SCAN+rVV10 single point with band energies, 3 runs (24 atoms, 24 k-points): from 9 s (bands at 27 k-points) to 13 s (bands at 39 k-points) on 16 vCPUs (AMD EPYC), summing to 34 s.", "Together these used 60 vCPU-minutes."]}}